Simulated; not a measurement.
{"material": "amorphous SiO₂/largely crystalline HfO₂ with an oxide layer of 50% Ra and 50% Th", "family": "dipole layers between amorphous silica and largely crystalline hafnia", "design": {"dopant": "Ra", "codopant": "Th", "share": 50}, "added_cations_1e14_per_cm2": {"Ra": 3.63, "Th": 3.63}, "method": "Learned potentials made this structure. NEP89 quenched the two films, and PET-MAD relaxed them, and then, with every mass set to 25 u, melted the middle of the stack at 5000 K, held it at 3200 K for 4.5 ps, cooled it to 1400 K in 9 ps and then to 100 K, and relaxed it. r²SCAN at 500 eV (PAW, Γ point, dipole correction) then relaxed it for up to 12 steps, towards 0.12 eV/Å. Atoms tagged 0 stayed where the potentials put them, and those tagged 2 moved as one body. The undoped stacks' and crystalline oxides' values were calculated beforehand in the DFT code, with the same PAW files. A threshold shift is the vacuum step of a blank, which is the same stack with a layer of HfO₂, less this stack's.", "check_against_measurements": "This method missed its check: for six elements, differences between mean shifts were 0.32 V off, where 0.25 was allowed and predicting no change gives 0.44. That supports a large change's direction, and not its size. The other quantities are unchecked. No measured shift was compared for Ra. No measured shift was compared for Th.", "limits": "There is no silicon channel, gate metal or fixed charge, and the layer was put at the interface by hand. The potentials have no explicit long-range electrostatics. PET-MAD's energies favour large dipoles more than r²SCAN's do, so it probably exaggerates differences between layers. The slab's free faces can set its gap. The melt's height is fixed by an assumed volume for each oxide, which the added thickness mostly repeats.", "note": "This is one small glass. Its step scatters from glass to glass by 0.6 to 1.2 V, depending on the layer, so only the mean of many is a prediction. A state's shares are as the DFT code divides it among the atoms, and another division would give other shares.", "zero_of_the_shifts": "The blank only adds HfO₂ to HfO₂, which should shift nothing, yet its vacuum step lies 0.26 ± 0.05 V from that of the stack with no layer, for an unknown cause. So the zero of these shifts is unsure by about that much, and those from the blank were mostly more negative than the measured ones.", "threshold_shift_of_all_cells_V": {"mean": -0.759, "standard_error": 0.076, "cells": 128, "mean_from_the_stack_with_no_layer": -0.494}, "r2SCAN": {"vacuum_step_hafnia_less_silica_eV": -0.569, "slab_gap_eV": 4.188, "highest_filled_state_shares": {"Si": 0.05, "O": 0.94, "Hf": 0.0, "Th": 0.0, "Ra": 0.0}, "lowest_empty_state_shares": {"Si": 0.04, "O": 0.54, "Hf": 0.09, "Th": 0.22, "Ra": 0.11}, "threshold_shift_V": -1.343, "largest_force_left_eV_per_angstrom": 0.117, "dopants": {"Ra": {"effective_coordination_number": 6.01, "oxygen_bond_angstrom": 2.813, "share_of_its_oxygens_on_Si": 0.48, "share_of_its_oxygens_on_Hf": 0.65}, "Th": {"effective_coordination_number": 5.42, "oxygen_bond_angstrom": 2.305, "share_of_its_oxygens_on_Si": 0.45, "share_of_its_oxygens_on_Hf": 0.55}}, "Si_O_Si_bridges": 40, "oxygens_on_one_Si": 16, "O_O_bonds": 0}, "structure_from_the_learned_potentials": {"cell_angstrom": [10.5, 10.5, 30.0], "elements": "Si Si O O O O Si Si O Si Si Si O O Si O O O O O Si Si Si O Si Si O O Si Si O Si O O O O O Si Si O O O O O O O O O O O Si O Si O O O Si O O O Si O O O O O O O O Si Si O O O O O O O O Hf Hf O Hf Hf O O Hf O O Hf Hf O O O Hf O O O O O O O Hf O O Hf Hf Hf Hf O O Hf Hf O O O Hf Hf O O O O O O Hf O O Hf Hf O O O O Hf O O Hf O O O Hf O Hf O O O Th Th Th O O O O O O O Ra O Th O Ra Ra Ra O", "tags": "01010001011101111101010101100000111011110001101110110101101000011001101012222211222222211221121212121111111222211221222111212212121221111122111111111111111111111111", "positions_angstrom": [[0.085, 1.847, 6.335], [0.993, 8.148, 9.353], [5.733, 1.923, 8.998], [0.616, 2.42, 11.69], [9.48, 2.924, 5.704], [9.494, 8.159, 6.275], [8.336, 3.964, 6.331], [1.947, 8.393, 12.198], [6.788, 7.422, 6.045], [4.473, 3.032, 12.635], [5.683, 1.135, 10.453], [1.471, 2.153, 13.028], [6.843, 3.628, 5.756], [9.322, 9.91, 14.538], [5.093, 1.711, 15.132], [1.269, 4.875, 11.223], [5.995, 2.198, 16.379], [2.638, 6.914, 12.133], [8.656, 5.58, 6.226], [4.702, 5.64, 16.427], [0.212, 9.227, 6.626], [0.012, 3.905, 11.325], [4.4, 2.756, 8.603], [9.123, 1.992, 13.995], [8.275, 7.118, 6.707], [8.77, 7.525, 9.788], [1.35, 8.864, 10.746], [4.267, 8.167, 5.264], [3.259, 9.254, 6.014], [3.869, 7.798, 8.382], [1.657, 8.867, 5.903], [5.261, 3.991, 6.017], [7.001, 0.365, 10.903], [8.135, 6.768, 10.992], [4.259, 4.596, 12.335], [4.216, 2.88, 5.392], [4.619, 9.824, 17.106], [4.592, 9.039, 11.261], [5.78, 6.889, 16.494], [5.395, 2.24, 11.6], [1.594, 2.156, 5.786], [10.28, 0.24, 6.139], [2.362, 7.375, 8.81], [4.461, 7.904, 9.926], [9.326, 0.209, 11.982], [8.092, 7.309, 8.327], [8.82, 1.399, 9.575], [3.308, 9.311, 12.336], [5.718, 0.31, 14.57], [3.715, 9.208, 7.584], [9.706, 3.531, 14.059], [8.802, 9.181, 9.975], [5.203, 6.975, 5.943], [9.114, 4.317, 15.288], [8.313, 3.641, 7.911], [5.142, 2.975, 14.108], [8.546, 0.151, 10.556], [0.012, 2.103, 7.937], [10.352, 7.051, 9.574], [4.516, 6.73, 7.383], [3.172, 1.799, 6.063], [5.078, 5.465, 5.317], [3.427, 1.845, 7.674], [9.56, 4.287, 12.615], [9.737, 3.804, 9.945], [3.462, 0.288, 5.507], [4.916, 3.97, 7.63], [0.908, 3.276, 14.154], [4.578, 10.456, 10.434], [9.313, 2.744, 8.805], [9.734, 0.557, 13.485], [0.502, 9.185, 8.245], [3.06, 0.765, 19.046], [4.358, 4.206, 22.923], [1.881, 2.451, 24.681], [4.69, 5.956, 24.735], [9.94, 2.448, 24.736], [1.882, 5.953, 24.682], [5.647, 0.824, 19.026], [6.87, 4.332, 20.57], [3.247, 9.453, 23.208], [7.13, 9.454, 24.68], [5.835, 7.702, 24.31], [0.584, 4.198, 24.311], [4.358, 0.704, 22.924], [1.83, 7.703, 22.722], [0.583, 7.699, 24.31], [3.027, 2.279, 12.781], [8.233, 2.447, 20.996], [0.586, 0.699, 24.311], [8.498, 9.452, 23.208], [8.333, 0.556, 19.174], [5.715, 6.036, 20.37], [9.61, 0.7, 22.923], [4.156, 9.595, 15.282], [7.08, 7.699, 22.723], [3.594, 3.436, 9.802], [1.881, 9.451, 24.681], [3.074, 7.967, 19.034], [7.132, 5.954, 24.683], [5.76, 2.515, 20.964], [0.546, 9.517, 20.798], [4.443, 2.38, 19.507], [0.893, 0.75, 13.629], [2.918, 3.708, 18.952], [1.846, 7.893, 20.632], [1.684, 3.983, 20.574], [3.247, 5.955, 23.208], [5.833, 0.702, 24.311], [4.689, 9.452, 24.735], [7.128, 2.451, 24.68], [4.335, 9.577, 19.07], [9.662, 9.413, 19.306], [9.941, 5.95, 24.733], [1.83, 4.202, 22.725], [5.586, 3.927, 18.749], [8.497, 2.449, 23.209], [8.498, 5.95, 23.208], [4.687, 2.455, 24.736], [0.321, 0.836, 18.983], [3.082, 9.552, 21.043], [0.255, 4.175, 19.131], [9.608, 4.198, 22.924], [0.313, 7.448, 19.432], [3.248, 2.454, 23.208], [7.08, 0.701, 22.724], [3.032, 2.42, 21.093], [5.832, 4.203, 24.312], [9.471, 2.472, 19.379], [7.078, 4.204, 22.725], [8.194, 5.925, 21.117], [1.83, 0.704, 22.723], [9.609, 7.701, 22.921], [7.122, 7.602, 20.518], [0.469, 2.4, 20.927], [5.822, 9.24, 20.397], [6.934, 0.624, 20.625], [2.559, 5.906, 20.849], [4.359, 7.704, 22.922], [9.94, 9.45, 24.735], [1.65, 0.727, 20.602], [8.159, 4.253, 18.981], [0.362, 8.737, 15.4], [8.292, 9.41, 21.09], [5.535, 7.515, 17.984], [8.282, 7.927, 18.913], [10.215, 6.111, 17.844], [3.95, 5.831, 18.652], [3.232, 5.463, 10.582], [7.256, 6.231, 16.333], [1.802, 5.785, 17.456], [8.988, 2.426, 17.354], [2.31, 8.945, 15.592], [5.767, 8.517, 12.137], [3.566, 1.222, 15.427], [0.855, 8.389, 13.357], [1.44, 1.928, 16.879], [0.014, 6.871, 15.683], [7.349, 3.92, 16.899], [5.39, 7.929, 15.278], [2.472, 5.798, 14.735], [7.495, 10.365, 16.713], [7.65, 7.442, 13.298], [10.137, 9.235, 17.245]]}, "structure_after_r2SCAN": {"cell_angstrom": [10.5, 10.5, 30.0], "elements": "Si Si O O O O Si Si O Si Si Si O O Si O O O O O Si Si Si O Si Si O O Si Si O Si O O O O O Si Si O O O O O O O O O O O Si O Si O O O Si O O O Si O O O O O O O O Si Si O O O O O O O O Hf Hf O Hf Hf O O Hf O O Hf Hf O O O Hf O O O O O O O Hf O O Hf Hf Hf Hf O O Hf Hf O O O Hf Hf O O O O O O Hf O O Hf Hf O O O O Hf O O Hf O O O Hf O Hf O O O Th Th Th O O O O O O O Ra O Th O Ra Ra Ra O", "tags": "01010001011101111101010101100000111011110001101110110101101000011001101012222211222222211221121212121111111222211221222111212212121221111122111111111111111111111111", "positions_angstrom": [[0.085, 1.847, 6.335], [0.982, 8.12, 9.339], [5.733, 1.923, 8.998], [0.874, 2.474, 11.633], [9.48, 2.924, 5.704], [9.494, 8.159, 6.275], [8.336, 3.964, 6.331], [1.997, 8.381, 12.158], [6.788, 7.422, 6.045], [4.614, 2.99, 12.664], [5.758, 1.145, 10.454], [1.674, 2.112, 12.984], [6.843, 3.628, 5.756], [9.572, 9.89, 14.561], [5.439, 1.631, 15.082], [1.337, 4.946, 10.968], [6.31, 2.153, 16.336], [2.708, 6.909, 12.145], [8.656, 5.58, 6.226], [5.341, 5.516, 16.5], [0.212, 9.227, 6.626], [0.165, 3.916, 11.273], [4.4, 2.756, 8.603], [9.351, 1.995, 13.949], [8.275, 7.118, 6.707], [8.768, 7.518, 9.785], [1.36, 8.823, 10.719], [4.267, 8.167, 5.264], [3.259, 9.254, 6.014], [3.869, 7.798, 8.382], [1.657, 8.867, 5.903], [5.261, 3.991, 6.017], [7.065, 0.367, 10.932], [8.108, 6.758, 10.97], [4.257, 4.541, 12.43], [4.216, 2.88, 5.392], [4.984, 9.704, 17.036], [4.646, 9.045, 11.265], [6.32, 6.856, 16.542], [5.529, 2.31, 11.55], [1.594, 2.156, 5.786], [10.28, 0.24, 6.139], [2.362, 7.375, 8.81], [4.497, 7.917, 9.906], [9.428, 0.206, 11.977], [8.092, 7.309, 8.327], [8.828, 1.375, 9.542], [3.323, 9.329, 12.247], [6.103, 0.258, 14.504], [3.715, 9.208, 7.584], [10.001, 3.507, 14.055], [8.832, 9.171, 9.988], [5.203, 6.975, 5.943], [9.454, 4.28, 15.315], [8.313, 3.641, 7.911], [5.386, 2.924, 14.086], [8.606, 0.151, 10.57], [0.012, 2.103, 7.937], [10.335, 7.032, 9.538], [4.516, 6.73, 7.383], [3.172, 1.799, 6.063], [5.078, 5.465, 5.317], [3.427, 1.845, 7.674], [9.806, 4.291, 12.629], [9.746, 3.75, 9.981], [3.462, 0.288, 5.507], [4.916, 3.97, 7.63], [1.18, 3.234, 14.136], [4.662, 10.462, 10.44], [9.313, 2.744, 8.805], [9.92, 0.528, 13.472], [0.502, 9.185, 8.245], [3.556, 0.611, 19.001], [4.851, 4.055, 22.865], [2.375, 2.3, 24.622], [5.184, 5.805, 24.676], [10.434, 2.297, 24.677], [2.375, 5.802, 24.623], [6.14, 0.653, 18.97], [7.354, 4.186, 20.518], [3.741, 9.302, 23.149], [7.624, 9.303, 24.621], [6.329, 7.551, 24.251], [1.077, 4.047, 24.252], [4.851, 0.553, 22.866], [2.324, 7.552, 22.664], [1.076, 7.548, 24.251], [3.246, 2.117, 12.805], [8.718, 2.34, 20.931], [1.08, 0.548, 24.252], [8.992, 9.3, 23.149], [8.829, 0.41, 19.16], [6.197, 5.898, 20.31], [10.104, 0.549, 22.864], [4.574, 9.502, 15.21], [7.574, 7.548, 22.664], [3.63, 3.446, 9.811], [2.375, 9.3, 24.622], [3.546, 7.806, 18.99], [7.625, 5.803, 24.624], [6.237, 2.329, 20.926], [1.041, 9.39, 20.734], [4.929, 2.206, 19.464], [1.075, 0.705, 13.537], [3.395, 3.558, 18.908], [2.32, 7.755, 20.579], [2.132, 3.834, 20.503], [3.74, 5.804, 23.15], [6.326, 0.551, 24.252], [5.183, 9.301, 24.676], [7.622, 2.3, 24.621], [4.833, 9.399, 19.004], [10.152, 9.278, 19.248], [10.434, 5.798, 24.674], [2.324, 4.051, 22.666], [6.049, 3.782, 18.748], [8.99, 2.298, 23.15], [8.991, 5.799, 23.149], [5.181, 2.304, 24.678], [0.814, 0.732, 18.915], [3.574, 9.398, 20.988], [0.723, 4.026, 19.029], [10.101, 4.047, 22.866], [0.802, 7.322, 19.373], [3.741, 2.303, 23.149], [7.574, 0.55, 22.665], [3.511, 2.282, 21.039], [6.326, 4.052, 24.253], [9.926, 2.341, 19.293], [7.571, 4.052, 22.666], [8.678, 5.778, 21.07], [2.324, 0.553, 22.664], [10.102, 7.55, 22.862], [7.611, 7.455, 20.454], [0.942, 2.262, 20.869], [6.314, 9.101, 20.377], [7.415, 0.456, 20.571], [3.039, 5.751, 20.782], [4.852, 7.553, 22.863], [10.434, 9.298, 24.676], [2.136, 0.59, 20.525], [8.616, 4.179, 18.916], [0.742, 8.702, 15.33], [8.79, 9.244, 21.042], [6.008, 7.506, 18.014], [8.785, 7.774, 18.865], [10.675, 6.038, 17.735], [4.413, 5.681, 18.628], [3.371, 5.488, 10.617], [7.812, 6.254, 16.375], [2.317, 5.654, 17.377], [9.32, 2.298, 17.306], [2.732, 8.735, 15.34], [5.763, 8.494, 12.206], [3.933, 1.094, 15.399], [0.87, 8.413, 13.271], [1.941, 1.999, 16.886], [0.474, 6.825, 15.617], [7.709, 3.854, 16.88], [5.84, 7.826, 15.298], [3.057, 5.898, 14.769], [7.879, 10.352, 16.719], [7.953, 7.603, 13.286], [10.591, 9.129, 17.199]]}, "run_times": ["melt and quench of 2 cells with the learned potential PET-MAD, 64 runs (164 atoms): 2,146 to 8,077 s each on 4 vCPUs (AMD EPYC, Intel Xeon).", "r²SCAN relaxation, 128 runs (164 atoms): 296 to 2,464 s each on 16 vCPUs (AMD EPYC, Intel Xeon).", "HSE06 single point, 4 runs (164 atoms): 992 to 1,272 s each on 16 vCPUs (Intel Xeon)."]}